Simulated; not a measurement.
{"formula": "CsBr", "space_group": "Pm-3m", "property": "sound speeds, the Debye temperature, and rough estimates of the thermal conductivity", "method": {"name": "Christoffel's equation for sound, starting from the crystal as relaxed in r²SCAN+D4", "program": "dft", "run_in": "r²SCAN+D4", "by_quantity": ["Debye temperature, longitudinal speed of sound, transverse speed of sound: r²SCAN+D4, from the elastic constants"], "in_general": "The elastic constants, from strained cells in the ground state's own method, give the speeds and the Debye temperature. Cahill's model gives the conductivity of a glass, and Slack's formula a rough one for the crystal, with no scattering calculated and the anharmonicity guessed from Poisson's ratio. In our test on 51 measured crystals, with r²SCAN's elastic constants, Slack's was typically off by a factor of 2.6, either way. The ground state's own program gives the stresses. Our own scripts fit the elastic constants to them, and apply the published formulas."}, "structure": {"cell": {"a": 4.303}, "sites": [["Cs", "1a", 0, 0, 0], ["Br", "1b", 0.5, 0.5, 0.5]], "relaxed_in": "r²SCAN+D4", "starting_structure": "a measured one from the Crystallography Open Database"}, "values": {"longitudinal_sound_speed_of_a_polycrystal_in_km/s": 2.57, "shear_sound_speed_of_a_polycrystal_in_km/s": 1.49, "Debye_mean_of_the_sound_speeds_in_km/s": 1.65, "highest_sound_speed_in_any_direction_in_km/s": 2.66, "lowest_sound_speed_in_any_direction_in_km/s": 1.41, "acoustic_impedance_of_a_polycrystal_in_MRayl": 11.4, "Debye_temperature_from_the_elastic_constants_in_K": 144, "least_lattice_thermal_conductivity_at_300_K_by_Cahill's_model_in_W/(m_K)": 0.26, "lattice_thermal_conductivity_at_300_K_by_Slack's_formula_in_W/(m_K)": 3.3}, "notes_on_the_results": {"notes": ["Sound, from the elastic constants by the DFT code's r²SCAN+D4: in a polycrystal 2.57 km/s lengthwise and 1.49 in shear, from a bulk modulus of 16.2 GPa, a shear modulus of 9.8 GPa and a density of 4.44 g/cm³. Its acoustic impedance is 11.4 MRayl.", "The three waves' speeds in km/s are 2.66, 1.41 and 1.41 along a. Over all directions they range from 1.41 to 2.66.", "Debye temperature: 144 K, from a mean speed of 1.65 km/s, which is over the single crystal's directions and weights the slowest waves most.", "Cahill's model gives 0.26 W/(m K) at 300 K for the conductivity that its lattice would have as a glass, which is roughly the least that it could have.", "Slack's formula gives 3.3 W/(m K) at 300 K, for 2 atoms in the primitive cell and a Grüneisen parameter of 1.49, which is only guessed from Poisson's ratio, 0.25. No scattering of phonons was calculated.", "A scan of these strained cells with the program dftd4 found no sharp step in D4."]}, "run_times": {"this_calculation": ["r²SCAN+D4 relaxation in a fixed cell for the elastic constants, 3 runs (2 atoms, 256 k-points, 1 step): 1 to 2 s each on 4 vCPUs, summing to 5 s.", "dftd4, D4 dispersion coefficients under strain (2 atoms): 1 s on 4 vCPUs (AMD EPYC).", "Together these used 24 vCPU-seconds."]}}